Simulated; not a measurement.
{"material": "amorphous Sb₅₅As₉Se₁₉Te₁₇", "family": "selector and phase-change alloys", "design": {"base": "Sb", "second": "Se", "second_percent": 19, "third": "As", "third_percent": 9, "fourth": "Te", "fourth_percent": 17}, "nominal_atomic_percent": {"As": 9.0, "Sb": 55.0, "Se": 19.0, "Te": 17.0}, "method": "A learned potential (a NEP) cooled 6 melts of about 100 atoms (starting temperature 1200 K) at 0.7 to 6.3 K/ps, under 0.3 GPa, and another, PET-MAD, annealed them. r²SCAN+rVV10 then relaxed each glass's atoms and volume at 0 K. The melts were cooled under a load, which was chosen to bring six trial glasses near their measured densities. So fast a quench leaves more disorder than a real glass has, and the composition may really crystallise or unmix. The cells were relaxed in r²SCAN+rVV10 at one k-point, without spin, first by VASP and then more tightly by our DFT code, which moved a cell's atoms by up to 0.88 Å. The density, the neighbours, the spectrum and HSE06's levels are our DFT code's, of the cells as it left them. The moduli, the formation energy and any dielectric constant are VASP's, of the cells as VASP had left them. A cell counts as relaxed if no force is over 0.15 eV/Å. A learned potential proposes how the ions follow a strain or a field, and directions in which it slides are pinned. That can leave one cell's modulus a fifth too high. The moduli are Voigt's averages, an upper bound. Neighbours are counted within 0.4 Å of the sum of their covalent radii but not across four-membered rings, and their means are over the atoms. The mean bond length averages each kind of bond's median. The formation energy is from the elements' crystals and molecules, whose runs had their own cutoff and k-meshes, with no correction. The electrons' responses are plain r²SCAN's. The spectrum is our DFT code's, of independent electrons on a 2×2×2 mesh, with the empty bands raised by HSE06's shift. Tauc's line is fitted where α is 100,000 to 400,000 per cm. The index is at 1550 nm, from that spectrum alone. The index leaves out the defects' absorption, below the Tauc gap or under 0.25 eV in r²SCAN. A nearly gapless cell's index can be a fifth from the others'. In plain r²SCAN the mean gap of the cells is 0.50 eV at Γ, but 0.29 eV on the spectrum's mesh, so a gap at Γ can overstate a cell's band gap.", "check_against_measurements": {"summary": "Against measurements on chalcogenide films and glasses, this method's mean error, and its root-mean-square error in a change, were: density 3% low and 4% (32 cases, and 1 with no value); Young's modulus 14% low and 20% (32 cases); index 7% high and 11% (18 cases); dielectric constant κ 4% high and 24% (8 cases, and 2 with no value); Tauc gap 22% low and 29% (27 cases). Over amorphous materials of all sorts, they were 1% high and 2% for 50 bond lengths, and 1% high and 13% for 53 coordination numbers. Between like materials the Tauc gap did no better than predicting no change. There were too few cases to judge dielectric constant κ. No formation energy or thermal conductivity was compared. The check didn't have our DFT code's relaxation, spectra and levels, so the errors with those are untested.", "properties": {"density": {"bar": "met", "least_change_taken_as_resolved": "10%"}, "Young's modulus": {"bar": "missed, with an error in a change of 20%, against a bar of 13% and 44% for predicting no change", "least_change_taken_as_resolved": "22%"}, "refractive index": {"bar": "missed, with an error in a change of 11%, against a bar of 3.5% and 22% for predicting no change", "least_change_taken_as_resolved": "13%"}, "mean bond length": {"bar": "missed, with an error in a change of 2.7% among films, against a bar of 2% and 22% for predicting no change", "least_change_taken_as_resolved": "4%"}, "mean coordination number": {"bar": "missed, with an error in a change of 13% (15% among films), against a bar of 10% and 69% for predicting no change", "least_change_taken_as_resolved": "17%"}}, "failed": {"Tauc gap, between like materials": "an error in a change of 29%, against a bar of 9% and 24% for predicting no change"}}, "density_g_per_cm3": {"mean": 5.714, "standard_error": 0.035, "cells": 6}, "youngs_modulus_gpa": null, "refractive_index": {"mean": 5.011, "standard_error": 0.125, "cells": 6}, "tauc_gap_ev": {"mean": 0.485, "standard_error": 0.045, "cells": 6}, "mean_coordination": {"mean": 2.767, "standard_error": 0.025, "cells": 6}, "mean_bond_length_angstrom": {"mean": 2.781, "standard_error": 0.006, "cells": 6}, "formation_energy_ev_per_atom": {"mean": 0.007, "standard_error": 0.004, "cells": 6}, "reuss_lower_bound_on_youngs_modulus_gpa": null, "neighbours": {"As": {"As": {"number": 0.37, "median_distance_angstrom": 2.474}, "Sb": {"number": 2.574, "median_distance_angstrom": 2.699}, "Se": {"number": 0.074, "median_distance_angstrom": 2.441}, "Te": {"number": 0.074, "median_distance_angstrom": 2.609}}, "Sb": {"As": {"number": 0.421, "median_distance_angstrom": 2.699}, "Sb": {"number": 1.382, "median_distance_angstrom": 2.912}, "Se": {"number": 0.697, "median_distance_angstrom": 2.639}, "Te": {"number": 0.652, "median_distance_angstrom": 2.869}}, "Se": {"As": {"number": 0.035, "median_distance_angstrom": 2.441}, "Sb": {"number": 2.018, "median_distance_angstrom": 2.639}}, "Te": {"As": {"number": 0.039, "median_distance_angstrom": 2.609}, "Sb": {"number": 2.108, "median_distance_angstrom": 2.869}}}, "spectrum": {"note": "Near and below the gap it includes the defect states that so fast a quench leaves. There one cell's transition can dominate, and so coarse a mesh can exaggerate it. Points that those lowest transitions dominate are left out.", "photon_energy_ev": [1.0, 1.5, 2.0, 2.5, 3.0, 3.5], "epsilon_2": [10.255, 15.589, 19.16, 20.357, 19.426, 17.108]}, "each_cells_hse06_gap_between_levels_at_gamma_ev": [0.476, 0.68, 0.704, 0.731, 0.972, 0.576], "hse06_shift_of_the_spectrum_ev": 0.237, "each_cells_refractive_index": [4.938, 5.2, 4.956, 5.449, 4.559, 4.973], "notes_on_the_results": {"why_null": "Values of youngs_modulus_gpa and reuss_lower_bound_on_youngs_modulus_gpa that aren't known to be sound are left out.", "remarks": ["3 of the 6 melts showed Bragg peaks at first, and ended amorphous only when cooled again, faster.", "Cell 1 gave no response to a field. As VASP had left it, its gap in r²SCAN is under 0.25 eV, which is too narrow for a finite field.", "Cell 2 gave no response to a field. As VASP had left it, its Born charges missed their sum rule by over 0.1 e an atom, as a stalled run's can, and it is left out.", "Cell 3 gave no response to a field. As VASP had left it, its gap in r²SCAN is under 0.25 eV, which is too narrow for a finite field.", "Cell 4 gave no response to a field. The electrons didn't reach self-consistency.", "HSE06's highest filled and lowest empty levels at Γ may be a defect's.", "HSE06's shift is how much further apart it puts the six levels on each side of the gap, on average, than r²SCAN does.", "Tauc's line is fitted to the cells' mean r²SCAN spectrum of independent electrons, raised by HSE06's shift, where α is 100,000 to 400,000 cm⁻¹.", "The cells that have a spectrum have a mean density of 5.714 g/cm³.", "These cells' mean spectrum absorbs at the index's wavelength (α is about 60,000 cm⁻¹), so that figure is the real part."]}, "run_times": ["melt and quench on a learned NEP in LAMMPS, and an anneal on PET-MAD-S 1.6, 6 runs (100 atoms): 1,033 to 1,363 s each on 4 vCPUs (AMD EPYC).", "r²SCAN+rVV10 relaxation in our DFT code, 6 runs (100 atoms): 115 to 515 s each on 8 vCPUs (AMD EPYC, Intel Xeon).", "r²SCAN optical spectrum and HSE06 levels in our DFT code, 6 runs (100 atoms): 117 to 164 s each on 16 vCPUs (AMD EPYC)."]}